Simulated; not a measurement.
{"fragment": "CHCHCC", "formula": "C4H2", "face": "Ti₅Si₃(0001)", "about": "Part of a network of reactions for the thermal atomic layer deposition of Ti5Si3 on itself. The slab was cut from the crystal at rev-vdW-DF2's lattice (a = 7.444, c = 5.105 Å), and is 7.7 Å thick, with its lowest 53% of atoms held and Si and Ti outermost. In rev-vdW-DF2 it had the lowest surface energy of 13 endings of 3 low-index faces that aren't polar, each in its smallest cell, at chemical potentials midway between those of the film's equilibria with its two neighbouring solids. It's a magnet in rev-vdW-DF2, with up to 0.3 μB on an atom, and the learned potentials that proposed its structures take no spin. In rev-vdW-DF2's tests of this slab with Cl, CO and an adatom, a finer k-mesh than the energies' moved an energy of adsorption by up to 0.005 eV (0.2%), and more held layers by 0.08 eV (3.8%), where the percentages are of those energies' mean size. The moments lie in the slab's held underside, and the calculated crystal has none. They vary by a few μB a cell with the method and the k-mesh, at little cost in energy. r²SCAN+rVV10 would make the clean slab a stronger magnet, and 10 meV an atom lower than without spin, but that state isn't used.", "method": "Plane-wave PAW DFT. rev-vdW-DF2 made the structures and vibrations, from starts that learned potentials proposed, and r²SCAN+rVV10, optB88-vdW and RPBE are single points on those structures. optB88-vdW is close kin to rev-vdW-DF2, so their agreement shows little, and RPBE has no dispersion, so it binds large fragments too weakly. A star marks what is adsorbed. Each fragment is alone in its cell on a clean face, where a film that grows is crowded and rough. Energies are electronic, with no zero-point energy unless they say so. The slab is Ti54Si36, with its lowest 48 atoms held, in a cell of 1.44 nm² by 25 Å, with a dipole correction. Its k-mesh is 2×2 shifted for structures and 3×3 shifted for energies, which are extrapolated from a Gaussian smearing of 0.2 eV. Each energy had a search for lower electronic states. rev-vdW-DF2's also tested for a magnet, and the other methods have spin only where it found one. Free molecules and solids were relaxed in rev-vdW-DF2 too, in cells and meshes of their own, and each method has one cutoff for them and the slab. Atoms count as bonded within 1.22 times the sum of their covalent radii plus 0.1 Å, and hollows of different stacking aren't told apart. Wavenumbers are with the slab held still, so by the reduced mass the stretch of a bond to one of its atoms is too low, by up to about half where that atom is much the lighter.", "search": "The learned potential PET-MAD relaxed 112 starts, which were made by docking it at random sites. It then tried 64 changes to the lowest. Another learned potential relaxed 144 more starts. DFT relaxed 3 of the proposed structures.", "known_errors": ["Against 9 binding energies of H, O and small molecules on Ru, Rh and Ir, derived from measurements, the mean absolute error was 0.33 eV (29% of the mean size) in rev-vdW-DF2, 0.49 (43%) in r²SCAN+rVV10, 0.33 (29%) in optB88-vdW and 0.29 (25%) in RPBE. In rev-vdW-DF2, all of them were too strong. RPBE's error is mostly that of NH₃ and two alkanes, which it binds too weakly or not at all. In rev-vdW-DF2, 7 differences between them of over 0.2 eV (0.61 on average) were 25% off, and 100% had the right sign. So rev-vdW-DF2 missed our pass mark (0.2 eV and 25%, with differences under 50% off and 85% right in sign). Trends between faces are barely tested. No measured case had a halogen, a precursor or a large ligand, or was on Mo or a compound.", "A random 75 early fragments were searched again, about three times as hard and from another seed. In rev-vdW-DF2 that found a state over 0.1 eV lower (3% of a mean formation energy) in 6 of them, by at most 0.8 eV. The larger ones among them had had about 50 to 65 starts on PET-MAD, where later ones have 112."], "first_starts_that_became_something_else_on_PET-MAD": {"C2H2* + C2*": 2, "cyclo[C(C)CHCH]*": 1}, "formation_energy_eV": {"reaction": "4 CH4(g) → CHCHCC* + 7 H2(g)", "rev-vdW-DF2": 3.69, "r²SCAN+rVV10": 4.29, "optB88-vdW": 3.73, "RPBE": 5.14, "range": "1.45 eV, 34% of their mean size (0.60 eV without RPBE)", "signs": "agree"}, "in_rev-vdW-DF2": {"bonded": "C to 1 Si and 2 Ti; C to 3 Ti; C to 1 Ti; C to 1 Si and 1 Ti", "bonds_to_the_slab_Å": {"C1–Si(s)": [1.83], "C1–Ti(s)": [2.08, 2.11], "C2–Ti(s)": [2.2, 2.23, 2.31], "C3–Ti(s)": [2.36], "C5–Si(s)": [1.91], "C5–Ti(s)": [2.39]}, "own_bonds_Å": {"C1–C2": 1.37, "C2–C3": 1.44, "C3–H4": 1.1, "C3–C5": 1.39, "C5–H6": 1.1}, "bader_charge_e": -2.67, "bader_charges_e": {"C1": -1.27, "C2": -0.63, "C3": -0.08, "H4": 0.05, "C5": -0.78, "H6": 0.04}, "work_function_eV": {"clean": 4.54, "with_it": 4.48}, "d_band_centre_of_the_bonded_atoms_when_clean_eV": 0.95, "moment_of_the_cell_μB": {"clean": 2.07, "with_it": 1.34}, "largest_move_of_a_slab_atom_Å": 0.22, "wavenumbers_cm-1": "213 243 298 346 404 453 460 518 674 774 881 925 1073 1246 1374 1464 3008 3042", "poses_and_their_eV_above_it_on_the_structures_mesh": [["C to 1 Si and 2 Ti; C to 3 Ti; C to 1 Ti; C to 1 Si and 1 Ti", 0.0], ["C to 1 Si and 4 Ti; C to 3 Ti; C to 1 Ti; C to 1 Si", 0.22], ["C to 3 Ti; C to 2 Ti; C to 1 Ti; C to 1 Si and 2 Ti", 0.38]], "structure_Å": "C1 0.00 0.00 1.06; C2 -1.24 0.59 1.12; C3 -2.31 0.89 2.04; H4 -2.16 1.60 2.87; C5 -3.56 0.39 1.71; H6 -4.44 0.69 2.29; Ti(s) -1.18 -1.19 -0.22; Ti(s) 0.39 1.67 -0.12; Si(s) 1.34 -0.76 0.08; Ti(s) -2.70 1.59 -0.18; Si(s) -3.78 -0.77 0.20"}, "doubts": ["Some of these results are doubtful; see the notes after them."], "notes_on_the_results": {"doubts": ["It has no spin in r²SCAN+rVV10, which would make the slab a stronger magnet. Its energy includes rev-vdW-DF2's change with spin less the clean slab's, of -0.02 eV.", "It had the program's warning on its electronic state: unconfirmed state."]}, "run_times": ["a search for a fragment's poses with the learned potential PET-MAD (96 atoms): 577 s on 16 vCPUs (AMD EPYC).", "relaxations with a learned potential, and not DFT (96 atoms): 27 s on one shared H100.", "rev-vdW-DF2 relaxation of a slab, 4 runs (90 to 96 atoms): 360 to 1,023 s each on 16 vCPUs (AMD EPYC, Intel Xeon).", "rev-vdW-DF2 single point on a slab, with a search for lower electronic states, 5 runs (90 to 96 atoms): 38 to 9,352 s each on 16 vCPUs (AMD EPYC, Intel Xeon).", "r²SCAN+rVV10 single point on a slab, with a search for lower electronic states, 2 runs (90 to 96 atoms): 234 to 334 s each on 16 vCPUs (AMD EPYC, Intel Xeon).", "optB88-vdW single point on a slab, with a search for lower electronic states, 2 runs (90 to 96 atoms): 889 to 2,361 s each on 16 vCPUs (AMD EPYC).", "RPBE single point on a slab, with a search for lower electronic states, 2 runs (90 to 96 atoms): 1,175 to 2,533 s each on 16 vCPUs (AMD EPYC).", "rev-vdW-DF2 force constants of an adsorbate by finite differences in the DFT code (96 atoms): 1,759 s on 16 vCPUs (Intel Xeon)."]}